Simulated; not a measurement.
{"formula": "CrN", "space_group": "Fm-3m", "property": "the gap and the moments in a hybrid functional", "method": {"name": "a hybrid functional, starting from the crystal as relaxed in r²SCAN", "program": "dft", "settings": {"hybrid": "PBE0"}, "run_in": "PBE0", "as_run": ["The DFT code calculated the crystal as relaxed in r²SCAN, with no atom moved and in its magnetic order, in PBE0, which has 25% exact exchange at every range, with the rest of exchange and correlation from PBE."], "in_general": "Bands and any moments are made self-consistent in the hybrid from the ground state's magnetic order, with atoms held and without spin–orbit coupling. The less a crystal screens, the more exact exchange it needs. In our tests against 125 nonmagnetic solids' measured gaps, HSE06 was mostly nearer where PBE0 gave under 5 eV, which averaged 0.5 too wide. PBE0 was nearer above. Beyond 6.5 eV both fell short. The DFT code gives the levels and the moments, and our own scripts find the band edges among them."}, "notes": ["The DFT code calculated the crystal as relaxed in r²SCAN, with no atom moved and in its magnetic order, in PBE0, which has 25% exact exchange at every range, with the rest of exchange and correlation from PBE."], "values": {"band_gap_by_PBE0_in_eV": 2.14}, "structure": {"cell": {"a": 4.142}, "sites": [["Cr", "4a", 0, 0, 0], ["N", "4b", 0.5, 0.5, 0.5]], "relaxed_in": "r²SCAN", "starting_structure": "a measured one from the Crystallography Open Database"}, "notes_on_the_results": {"notes": ["Band gap (PBE0): 2.14 eV, indirect. The least direct gap is 2.54 eV. That is in the zone of the magnetic cell, which is 4 times as large as the crystal's primitive cell and folds its bands. r²SCAN's own gap is 0.28 eV, and its least direct gap is 0.65 eV.", "Moments in PBE0: Cr 2.43 (2.33 before) μB, with a net moment of 0.00 μB per formula unit."]}, "run_times": {"this_calculation": ["PBE0 single point (8 atoms, 108 k-points, spin-polarised): 85 s on 16 vCPUs (Intel Xeon).", "PBE0 single point with band energies, 2 runs (8 atoms, 108 k-points, spin-polarised): 56 s (bands at 5 k-points) and 2.1 min (bands at 11 k-points) on 16 vCPUs (Intel Xeon).", "Together these used 71 vCPU-minutes."]}}